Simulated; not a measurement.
{"material": "amorphous Ga₃₆Sn₂₄In₂₀Zn₂₀ oxide", "nominal_atomic_percent": {"Ga": 14.29, "In": 7.94, "O": 60.32, "Sn": 9.52, "Zn": 7.94}, "how_its_cells_were_made": "The learned potential PET-MAD-S 1.6 cooled 6 melts of about 99 atoms (starting temperature 3100 to 4000 K) at 69 to 87 K/ps, with its pressure corrected to DFT's, to 45% of their starting temperature, and then to 300 K in a few ps. VASP, in r²SCAN+rVV10 without spin, then relaxed each glass's atoms and volume at 0 K. Springs kept the hot anions from pairing. So fast a quench leaves more disorder than a real glass has, and the composition may really crystallise or unmix.", "cells": 6, "density": {"method": "The volume that VASP's r²SCAN+rVV10 gave after the learned potential's quench.", "known_error": "It was 4% from the measured density (root mean square) in 45 oxide glasses and dense films.", "g_per_cm3": 5.97}, "thermal_conductivity": {"method": "Calculated by the harmonic theory of Allen and Feldman, in r²SCAN+rVV10 without spin, by our plane-wave PAW DFT code. That relaxed each cell's atoms again at its volume, to 0.003 eV/Å, and found its force constants by perturbation theory, at 500 eV and Γ. They were interpolated to 4×4×4 wavevectors, with the long-ranged forces of the Born charges. A mode's diffusivity sums its couplings to the others by the heat flux, and we gave that sum's delta function a Gaussian's standard deviation of 1 to 1.1 meV, which is four spacings of the lower half of the modes. The modes have Bose–Einstein statistics, and the structure is frozen at every temperature. Anharmonicity, the long free paths of sound waves, any electrons' heat and a film's interfaces are left out.", "known_error": "It usually reads low, and it failed its check on films. For about 55 bulk oxide glasses at room temperature, it gave a median 0.8 of the measured value, and 0.65 to 1.1 for eight in ten. About a quarter of those were measured as diffusivities, which we multiplied by our own heat capacities. For 19 oxide and nitride films the median was 0.8 too, but that range was 0.5 to 1.6, and it predicted the changes between one laboratory's films no better than assuming none. In–Zn and In–Ga–Zn oxides read 0.45 to 0.75, and no oxide of Hf or Zr could be checked. Other temperatures are nearly unchecked, and the cold values can be much lower still, as Si₃N₄'s was at 100 K.", "numerical_tests": "In tests on three to fourteen oxide cells each, other k-points, a higher cutoff or HSE06 moved the value at 300 K by under 2%. Twice the atoms moved Al₂O₃'s by 2%, and SiO₂'s by −1 ± 8%. VASP's force constants, with our own sum, agreed within 3% in two cells.", "at_300_k_w_per_m_k": 0.795, "its_standard_error_over_the_cells": 0.02, "by_cell_at_300_k_w_per_m_k": {"1": 0.842, "2": 0.782, "3": 0.785, "4": 0.862, "5": 0.78, "6": 0.723}, "thermal_diffusivity_at_300_k_mm2_per_s": 0.315, "by_temperature_w_per_m_k": {"100 K": 0.447, "150 K": 0.587, "200 K": 0.683, "250 K": 0.749, "300 K": 0.795, "400 K": 0.853, "500 K": 0.884, "600 K": 0.902}}, "minimum_thermal_conductivity": {"method": "Cahill and Pohl's formula, for comparison, with the speeds of sound from Voigt's averages of VASP's r²SCAN+rVV10 elastic constants. For those a learned potential proposed how the ions follow a strain.", "known_error": "For about 75 oxides and nitrides, the value at 300 K was a median 1.0 times the measured one, and 0.7 to 1.6 for eight in ten. Such cells' Young's moduli average about a fifth under the measured ones, so the speeds are probably a tenth low.", "longitudinal_and_transverse_speeds_km_per_s": [5.14, 2.63], "at_300_k_w_per_m_k": 0.95, "at_high_temperature_w_per_m_k": 1.1}, "thermodynamics": {"method": "Our harmonic sums over the same r²SCAN+rVV10 modes of our DFT code, at constant volume.", "known_error": "They weren't checked against measurements. They leave out anharmonicity, expansion, the glass transition and the configurational entropy.", "heat_capacity_j_per_g_k": {"100 K": 0.184, "150 K": 0.27, "200 K": 0.336, "250 K": 0.386, "300 K": 0.422, "400 K": 0.468, "500 K": 0.495, "600 K": 0.51}, "vibrational_entropy_at_300_k_j_per_k_and_mole_of_atoms": 20.8, "zero_point_energy_mev_per_atom": 66.1}, "vibrations": {"method": "Our sums over the same harmonic r²SCAN+rVV10 modes and Allen–Feldman diffusivities of our DFT code, with the cells pooled. A participation ratio is 1 where all atoms share a mode's energy equally.", "known_error": "They weren't checked against measurements. In four cells of various glasses, VASP's wavenumbers agreed within about 5 cm⁻¹ (root mean square). So small a cell describes the lowest band poorly, and overstates a localised mode's participation ratio.", "columns": ["per cent of the modes", "their mean diffusivity in mm²/s", "per cent of the conductivity at 300 K", "their mean participation ratio at Γ", "per cent of the infrared intensity at Γ, by the Born charges of every cell"], "by_wavenumber_per_cm": {"0 to 50": [1.5, 0.951, 6.0, 0.23, 0.1], "50 to 100": [8.5, 0.48, 16.6, 0.28, 1.1], "100 to 150": [11.1, 0.419, 18.8, 0.33, 2.0], "150 to 200": [9.9, 0.377, 14.6, 0.39, 3.5], "200 to 250": [8.9, 0.316, 10.6, 0.4, 5.5], "250 to 300": [8.1, 0.261, 7.6, 0.39, 7.7], "300 to 350": [6.6, 0.207, 4.7, 0.33, 8.1], "350 to 400": [5.6, 0.196, 3.5, 0.25, 8.1], "400 to 450": [5.2, 0.199, 3.1, 0.22, 13.8], "450 to 500": [5.7, 0.22, 3.4, 0.22, 12.2], "500 to 550": [6.0, 0.224, 3.4, 0.23, 10.4], "550 to 600": [5.5, 0.219, 2.7, 0.22, 8.9], "600 to 650": [5.2, 0.2, 2.1, 0.19, 7.4], "650 to 700": [4.8, 0.195, 1.7, 0.17, 6.2], "700 to 750": [4.2, 0.127, 0.9, 0.13, 2.4], "750 to 800": [2.4, 0.059, 0.2, 0.06, 2.0], "800 to 850": [0.8, 0.012, 0.0, 0.02, 0.6]}}, "dielectric_response": {"method": "Perturbation theory in r²SCAN+rVV10 by our DFT code, on a shifted 2×2×2 mesh, with the ions' part from the harmonic modes at Γ. One soft mode can dominate that part in a cell, so these are medians over every cell.", "known_error": "These weren't themselves checked against measurements. In 356 oxide cells both constants were a median 2% above those of a method in VASP, whose static constant erred by about 25% against measured oxides. That one was 1.6 to 1.8 times too high for five of nine films with much La or Zr, and only 0.4 to 0.6 of the four highest measured constants, those of Nb₂O₅, SrTa₂O₆, LaLuO₃ and a bismuth borate.", "electronic_dielectric_constant": 4.06, "static_dielectric_constant": 13.3, "mean_born_charges_e": {"Ga": 2.98, "In": 3.27, "O": -2.05, "Sn": 3.95, "Zn": 2.15}}, "run_times": ["r²SCAN+rVV10 relaxation, perturbation theory with a field and Allen–Feldman sums in our DFT code, 6 runs (98 to 101 atoms): 512 to 752 s each on 16 vCPUs (AMD EPYC)."]}